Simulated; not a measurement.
{"title": "Addition across a double bond, on β-Si₃N₄(0001) with 6.0 NH₂ and 6.0 NH per nm²: Ta(NtBu)(NEt₂)₃ binds at N–H, whose hydrogen goes to the ligand NtBu", "sort": "addition across a double bond", "process": "Steps of this sort occur in a precursor's half-cycle of atomic layer deposition. These molecules and this surface are one of many combinations that were calculated for comparison, and need not be a working process.", "equation": "N–H* + Ta(NtBu)(NEt₂)₃ → N–Ta(NHtBu)(NEt₂)₃*", "notation": "A star marks what is bound to the surface. NtBu is tert-butylimido and NEt₂ is diethylamido.", "surface": "β-Si₃N₄(0001) with 6.0 NH₂ and 6.0 NH per nm²", "molecules": ["Ta(NtBu)(NEt₂)₃, (tert-butylimido)tris(diethylamido)tantalum (TBTDET)"], "series": [{"series": "on several surfaces: Ta(NtBu)(NEt₂)₃ binds at X–H, whose hydrogen goes to the ligand NtBu", "what_changes": "the surface", "here": "β-Si₃N₄(0001) with 6.0 NH₂ and 6.0 NH per nm²"}], "method": {"slab": "The slab was cut from the bulk crystal, with five atomic planes. Its lowest layers are held at the bulk's places, and their cut bonds are capped with H. Its top was annealed with the learned potential PET-MAD-S 1.6, and r²SCAN+rVV10 then chose among several forms. The cell has r²SCAN+rVV10's own lattice constants. The crystal's own narrow channels run straight through the slab, to its held back. For this record DFT relaxed all but the 60 held atoms of the slab's 159 (Si₄₅N₆₉H₄₅), in a periodic cell of 13.16 by 13.16 Å at 120° (1.50 nm²) that is 30 Å high. Any DFT that went into making the slab beforehand, as for its lattice constants, was done in our DFT code, another plane-wave PAW code.", "dft": "Plane-wave PAW DFT in VASP 6.6.1, with a cutoff of 500 eV, the Γ point alone, Gaussian smearing of 0.01 eV and a dipole correction. Each gas is one molecule in a box, at the same cutoff. The PAW datasets are VASP's C_GW_new, H_GW, N_GW_new, Si and Ta_sv_GW, whose projectors are applied in real space on slabs. Structures were converged on r²SCAN+rVV10's own forces, to 0.03 eV/Å unless a doubt says otherwise, by our optimiser, in which a learned potential only chooses the next point. Each energy is then a single point from a fresh start, with its total moment held at a whole number. Where a closed shell on a slab had orbitals that polarise easily, or a narrow gap, a start with opposed moments was tried too, and a triplet if that won, if the gap was narrow or, in r²SCAN+rVV10, if one atom had filled and empty levels close together. A molecule with a small gap was tried at other total moments. Other methods began from r²SCAN+rVV10's moments, and on a slab kept an open shell's total. The lowest state is given, and that search can miss a lower one. The values in HSE06-D3(BJ), rev-vdW-DF2 and RPBE are such single points on r²SCAN+rVV10's structures, and not those methods' own minima or saddles. RPBE has no dispersion term, so can put a state that dispersion binds, as it does a large adsorbed molecule, far too high. Short launches in RPBE start each run, seed its spins, and print the charges of r²SCAN+rVV10's orbitals, which they then hold still. Their energies and forces, of which VASP can warn, aren't used.", "search": "Paths were searched with the potential PET-MAD (PET-MAD-S 1.6, learned from r²SCAN without spin), with D3(BJ) added. From 9 choices of reacting atoms it relaxed 224 poses with the bonds half made, tried to climb from 33 of them to saddles, and drove the bonds from 20 other starts, and found 32 paths, repeats included. The choices were of these sorts: at an NH₂ bonded to one Si, with that group's own hydrogen; at an NH bonded to two Si, with that group's own hydrogen; at an NH₂ bonded to one Si, with the proton of a neighbour, an NH bonded to two Si; at an NH bonded to two Si, with the proton of a neighbour, an NH₂ bonded to one Si; at an NH bonded to two Si, with that group's own hydrogen, from a start that also touches an NH₂ bonded to one Si; at an NH₂ bonded to one Si, with that group's own hydrogen, from a start that also touches an NH bonded to two Si; at an NH₂ bonded to one Si, with that group's own hydrogen, from a start that also touches an NH₂ bonded to one Si. A second learned potential made 191 further searches for saddles and relaxed 200 poses of the adsorbed gas. The path that is given began as the second potential's proposal. 10 of the lowest paths were then tried in DFT. The record gives one that runs downhill from the gas if there is one, and otherwise the lowest, preferring those without side reactions. Each saddle has a negative curvature in DFT, and was followed down on both sides. A lower path, or another reaction altogether, may exist. Any barrier between the gas and the path's start wasn't searched for in DFT.", "clusters": "A value “on a cluster” is the slab's in HSE06-D3(BJ), plus the named method's less HSE06-D3(BJ)'s on C16H44N5SiTa, which is cut from each structure around the reacting atoms, with H on its 3 cut bonds. A gas is its own cluster. Those runs are PySCF's, all-electron and scalar-relativistic (X2C), with density fitting and no counterpoise correction. The functionals are in x2c-TZVPPall with added diffuse functions, and the VV10 and rVV10 terms are evaluated on densities that were converged without them. Whatever the cluster leaves out, such as most of a molecule's binding by dispersion, stays the hybrid's. As a test of the cut, the change from r²SCAN+rVV10 to HSE06-D3(BJ) in the barrier differs by 0.01 eV between cluster and slab, or 0% of that value. In six other cases, ωB97M-V's values on a cluster lay a mean 0.07 eV (6%) from its values on the whole slab in our DFT code, mostly binding more, and 0.19 eV (25%) for one adsorption.", "zero_point_terms": "They are harmonic, from the vibrations of 10 atoms at and around the reacting bonds, with all the others held. Each is for r²SCAN+rVV10's own states, and needn't suit a method whose value is between others. None is given for a value whose free molecule isn't wholly among those atoms. DFT's are from central differences of 0.03 Å, which soften the turning of an X–H, so that a free H₂'s or HF's reads up to about 200i cm⁻¹. "}, "known_errors": ["This sort of step hasn't been checked against measurements. Where 17 of our saddles' energies from the gas were set against experiments, mostly for small molecules on silicon and metals, r²SCAN+rVV10 was off by 0.38 eV on average (70% of their mean size), and too low in 16. On the same structures the error was 0.30 eV (55%) in rev-vdW-DF2, 0.28 eV (51%) in RPBE. These checks, and any counts of repeated searches, are from calculations in our DFT code, another code. On our DFT code's structures for 81 cases, VASP's barriers and energies differed from that code's by a mean 0.016 eV in r²SCAN+rVV10 (1.4% of their mean size), by 0.009 eV or less in HSE06-D3(BJ) and RPBE (under 1%), and by 0.031 eV in rev-vdW-DF2 (3%). In the 38 quickest of 64 cases that were repeated whole, r²SCAN+rVV10's values differed by a median 0.013 eV (1%). But three of those searches ended with another path or site, and had values up to fourfold, or 1.5 eV, apart.", "In 97 random steps of this kind, searched with one potential, a second search with twice the tries found a path more than 0.1 eV lower, or one with no barrier, in 16, where barriers averaged 0.9 eV. Three slower ones hadn't ended, and neither search can find a mechanism that wasn't among its routes.", "In our DFT code, a finer k-mesh moved barriers and reaction energies by under 0.01 eV on average (under 1%), and by 0.17 eV at most.", "Energies are electronic ones, extrapolated to no smearing, with no zero-point, thermal or entropy terms and no spin–orbit coupling. They hold for this slab and coverage, and the slab's size wasn't varied for this case."], "reacting_bonds": {"site_and_mechanism": "at an NH₂ bonded to one Si, with that group's own hydrogen", "bonds_to_form": ["H137–N165", "Ta160–N134"], "bonds_to_break": ["N134–H137"]}, "outcome": "One saddle was found on the path.", "values": [{"quantity": "barrier", "definition": "The energy of the saddle less that of the adsorbed complex. The path itself starts 0.13 eV above the latter, and no barrier between those two was calculated.", "eV": {"r²SCAN+rVV10": 1.7, "HSE06-D3(BJ)": 1.83, "rev-vdW-DF2": 1.71, "RPBE": 2.56, "ωB97M-V on a cluster": 1.85}, "agreement": "The slab's 3 methods with dispersion span 0.13 eV, or 8% of r²SCAN+rVV10's value.", "zero_point_term_to_add_eV": {"r²SCAN+rVV10": -0.1}}, {"quantity": "saddle's energy from the gas", "definition": "The energy of the saddle less that of the reactants apart. It's negative where the saddle lies below the gas's level.", "eV": {"r²SCAN+rVV10": 0.68, "HSE06-D3(BJ)": 0.75, "rev-vdW-DF2": 0.84, "RPBE": 3.17, "ωB97M-V on a cluster": 0.79}, "agreement": "The slab's 3 methods with dispersion agree on the sign, and span 0.16 eV, or 24% of r²SCAN+rVV10's value. RPBE, without dispersion, has the same sign as r²SCAN+rVV10."}, {"quantity": "reverse barrier", "definition": "The energy of the saddle less that of the path's end.", "eV": {"r²SCAN+rVV10": 0.39, "HSE06-D3(BJ)": 0.38, "rev-vdW-DF2": 0.3, "RPBE": -0.08, "ωB97M-V on a cluster": 0.5}, "agreement": "The slab's 3 methods with dispersion span 0.09 eV, or 23% of r²SCAN+rVV10's value. RPBE, without dispersion, has the opposite sign to r²SCAN+rVV10.", "zero_point_term_to_add_eV": {"r²SCAN+rVV10": -0.08}}, {"quantity": "largest rise", "definition": "Each method's own largest rise from one state to a later one, between the reactants and the products, among the states that it calculated. In r²SCAN+rVV10 it's from the adsorbed complex to the saddle.", "eV": {"r²SCAN+rVV10": 1.7, "HSE06-D3(BJ)": 1.83, "rev-vdW-DF2": 1.71, "RPBE": 3.25, "ωB97M-V on a cluster": 1.85}, "agreement": "The slab's 3 methods with dispersion span 0.13 eV, or 8% of r²SCAN+rVV10's value.", "zero_point_term_to_add_eV": {"r²SCAN+rVV10": -0.1}}, {"quantity": "adsorption energy", "definition": "The energy of the adsorbed complex less that of the reactants apart. It's negative where the gas binds, before it reacts. Only places near the reacting sites were searched.", "eV": {"r²SCAN+rVV10": -1.02, "HSE06-D3(BJ)": -1.09, "rev-vdW-DF2": -0.87, "RPBE": 0.61, "ωB97M-V on a cluster": -1.06}, "agreement": "The slab's 3 methods with dispersion agree on the sign, and span 0.22 eV, or 22% of r²SCAN+rVV10's value. RPBE, without dispersion, has the opposite sign to r²SCAN+rVV10."}, {"quantity": "reaction energy", "definition": "The energy of the path's end less that of the reactants apart. It's negative where the step releases energy. The product is the minimum in which this path ends, and may not be the lowest.", "eV": {"r²SCAN+rVV10": 0.29, "HSE06-D3(BJ)": 0.37, "rev-vdW-DF2": 0.54, "RPBE": 3.25, "ωB97M-V on a cluster": 0.29}, "agreement": "The slab's 3 methods with dispersion agree on the sign, and span 0.25 eV, or 86% of r²SCAN+rVV10's value. RPBE, without dispersion, has the same sign as r²SCAN+rVV10."}, {"quantity": "reaction energy to the lowest product found", "definition": "The same equation's energy, to the lowest product of a separate search over sites and conformers, which a learned potential proposed and DFT relaxed. No path to that product was calculated. This case's series take this value. Its route or site, before it relaxed: at an NH₂ bonded to one Si, with that group's own hydrogen. In it N134 is bonded to H140, Si86 and Ta160; H137 is bonded to N165; Ta160 is bonded to N192, N177, N134, N207 and N165; N165 is bonded to H137, C162 and Ta160.", "eV": {"r²SCAN+rVV10": -0.56, "HSE06-D3(BJ)": -0.48, "rev-vdW-DF2": -0.27, "RPBE": 2.57}, "agreement": "The slab's 3 methods with dispersion agree on the sign, and span 0.29 eV, or 52% of r²SCAN+rVV10's value. RPBE, without dispersion, has the opposite sign to r²SCAN+rVV10."}], "notes": ["No rate is given, since the barrier or the vibrations that were calculated don't support one.", "HSE06-D3(BJ)'s exact exchange is on VASP's coarser grid (PRECFOCK = Fast). "], "states": {"about": "All of these are r²SCAN+rVV10's, unless a key names another method. An atom's number is its place in the cell, and a bonded neighbour is any atom within about 1.3 times the sum of the covalent radii, which at a saddle can be a mere contact. Energies count from the surface before the step, with any arriving gas far away. An imaginary wavenumber is from DFT's curvature along a direction that the optimiser's model gave, so its size is roughly a lower limit. Stiff vibrations are the harmonic ones above 1300 cm⁻¹, of the atoms around the reacting bonds alone. A slab's gap and edges are those of the whole thin slab at its k-points, surface states and underside included, so they aren't the material's own. Where a molecule has no bound empty level, its LUMO is a state of its box. The dipole is the whole cell's, and is positive where its positive end is on top. Bader's charges are from VASP's smooth valence density, in basins that critic2 found, and in tests lay up to 0.23 e from those of our DFT code (about 6% of Si's, and 10% of H's). ", "in_order": [{"state": "the surface before the step", "is": "a minimum", "lengths_Å": {"N134–H137": 1.01}, "stiff_vibrations_per_cm": [1526, 3503, 3603], "bonded_neighbours_Å": {"N134": "H140 1.01, H137 1.01, Si86 1.73", "H137": "N134 1.01"}, "bader_charges_e": {"N134": -1.65, "H137": 0.42}, "gap_eV": {"r²SCAN+rVV10": 3.7, "HSE06-D3(BJ)": 4.14}, "band_edges_from_the_vacuum_eV": {"r²SCAN+rVV10": {"highest_filled": -4.24, "lowest_empty": -0.54}, "HSE06-D3(BJ)": {"highest_filled": -4.86, "lowest_empty": -0.73}}, "dipole_e_Å": 0.76}, {"state": "the arriving gas", "is": "a molecule of TaC₁₆H₃₉N₄", "bonded_neighbours_Å": {"Ta160": "N165 1.79, N177 1.98, N192 2.00, N207 2.02", "N165": "C162 1.44, Ta160 1.79"}, "bader_charges_e": {"Ta160": 2.42, "N165": -1.32}, "homo_lumo_gap_eV": {"r²SCAN+rVV10": 4.28, "HSE06-D3(BJ)": 4.84}}, {"state": "the adsorbed complex", "is": "a minimum off the path, the lowest that was found with the gas whole, which may lie at another site", "energy_eV": -1.02, "lengths_Å": {"H170–H140": 2.12, "H201–H137": 2.15}, "stiff_vibrations_per_cm": [1521, 3495, 3600], "bonded_neighbours_Å": {"H137": "N134 1.01", "H140": "N134 1.01", "H170": "C163 1.09", "H201": "C193 1.09"}, "bader_charges_e": {"H137": 0.44, "H140": 0.47, "H170": 0.01, "H201": -0.04, "sum over the atoms from the gas": -0.01}, "gap_eV": {"r²SCAN+rVV10": 3.42, "HSE06-D3(BJ)": 3.92}, "dipole_e_Å": 0.87}, {"state": "the path's start", "is": "a minimum", "energy_eV": -0.88, "lengths_Å": {"H137–N165": 2.51, "Ta160–N134": 4.28, "N134–H137": 1.02}}, {"state": "the saddle", "is": "a saddle", "energy_eV": 0.68, "lengths_Å": {"H137–N165": 1.12, "Ta160–N134": 2.94, "N134–H137": 1.58}, "angles_deg": {"N134–H137–N165": 152, "H137–N134–Ta160": 50}, "stiff_vibrations_per_cm": [1303, 1976, 3421], "bonded_neighbours_Å": {"N134": "H140 1.02, Si86 1.72", "H137": "N165 1.12", "Ta160": "N165 1.91, N177 1.98, N207 2.00, N192 2.00", "N165": "H137 1.12, C162 1.46, Ta160 1.91"}, "bader_charges_e": {"N134": -1.8, "H137": 0.53, "Ta160": 2.5, "N165": -1.4, "sum over the atoms from the gas": 0.16}, "gap_eV": {"r²SCAN+rVV10": 2.36, "HSE06-D3(BJ)": 3.27}, "dipole_e_Å": 1.34}, {"state": "the path's end", "is": "a minimum", "energy_eV": 0.29, "lengths_Å": {"H137–N165": 1.02, "Ta160–N134": 2.24, "N134–H137": 2.26}, "stiff_vibrations_per_cm": [1389, 3363, 3445], "bonded_neighbours_Å": {"N134": "H140 1.03, Si86 1.75, Ta160 2.24", "H137": "N165 1.02", "Ta160": "N177 1.98, N192 2.00, N165 2.02, N207 2.08, N134 2.24", "N165": "H137 1.02, C162 1.48, Ta160 2.02"}, "bader_charges_e": {"N134": -1.8, "H137": 0.44, "Ta160": 2.57, "N165": -1.35, "sum over the atoms from the gas": 0.2}, "gap_eV": {"r²SCAN+rVV10": 3.02, "HSE06-D3(BJ)": 3.93}, "dipole_e_Å": 0.78}]}, "structures": {"about": "Positions in Å of the reacting groups and the atoms that hold them, with the vacuum along +z. The slab is periodic in its plane, so two bonded atoms may be printed a cell apart. The minima and saddles are r²SCAN+rVV10's.", "the path's start": "Si86 1.54 9.80 13.02; N134 2.10 8.98 14.42; H137 2.09 9.48 15.30; H140 1.81 8.01 14.53; Ta160 0.95 10.34 18.31; C161 4.83 9.95 17.28; C162 3.80 8.97 17.84; C163 3.84 7.67 17.03; C164 4.14 8.66 19.31; N165 2.49 9.58 17.78; H166 4.59 10.20 16.24; H167 5.84 9.51 17.29; H168 4.85 10.88 17.86; H169 4.81 7.18 17.14; H170 3.69 7.87 15.96; H171 3.05 6.99 17.37; H172 3.42 7.94 19.71; H173 4.09 9.57 19.91; H174 5.14 8.24 19.39; C175 2.65 14.01 18.20; C176 2.19 12.92 17.24; N177 0.95 12.24 17.64; C178 -0.19 13.16 17.63; C179 -1.52 12.45 17.51; H180 2.82 13.61 19.20; H181 1.92 14.82 18.28; H182 3.59 14.45 17.84; H183 2.98 12.16 17.16; H184 2.06 13.37 16.24; H185 -0.07 13.86 16.79; H186 -0.18 13.78 18.54; H187 -1.56 11.82 16.62; H188 -2.34 13.18 17.45; H189 -1.72 11.82 18.39; C190 -3.00 9.07 17.83; C191 -1.73 9.05 18.67; N192 -0.48 8.99 17.91; C193 -0.27 7.72 17.21; C194 0.09 6.56 18.14; H195 -3.87 9.23 18.48; H196 -3.16 8.12 17.32; H197 -2.97 9.87 17.09; H198 -1.78 8.20 19.38; H199 -1.70 9.94 19.30; H200 -1.17 7.45 16.64; H201 0.52 7.86 16.48; H202 -0.67 6.39 18.90; H203 0.21 5.63 17.57; H204 1.04 6.77 18.65; C205 -0.06 9.22 22.20; C206 0.99 9.32 21.09; N207 0.90 10.54 20.30; C208 1.07 11.78 21.04; C209 2.44 11.94 21.69; H210 -0.02 8.24 22.67; H211 -1.06 9.38 21.80; H212 0.11 9.96 22.99; H213 0.86 8.47 20.41; H214 1.99 9.20 21.53; H215 0.90 12.61 20.35; H216 0.29 11.86 21.82; H217 2.52 12.91 22.18; H218 2.63 11.17 22.44; H219 3.23 11.87 20.93", "the saddle": "Si86 1.50 9.80 13.15; N134 1.78 9.07 14.68; H137 2.67 8.89 15.98; H140 1.53 8.08 14.59; Ta160 1.11 9.60 17.49; C161 5.07 9.63 17.38; C162 4.14 8.42 17.52; C163 4.60 7.28 16.61; C164 4.13 7.94 18.97; N165 2.80 8.80 17.09; H166 5.04 10.02 16.36; H167 6.11 9.35 17.61; H168 4.76 10.42 18.07; H169 5.62 6.96 16.87; H170 4.60 7.58 15.56; H171 3.93 6.42 16.72; H172 3.46 7.09 19.08; H173 3.79 8.74 19.63; H174 5.14 7.64 19.27; C175 2.99 13.00 17.91; C176 2.27 12.20 16.83; N177 1.02 11.56 17.26; C178 -0.04 12.53 17.53; C179 -1.44 11.95 17.41; H180 3.32 12.37 18.73; H181 2.35 13.79 18.31; H182 3.87 13.49 17.47; H183 2.93 11.41 16.47; H184 2.04 12.84 15.97; H185 0.07 13.36 16.81; H186 0.09 12.96 18.53; H187 -1.60 11.49 16.43; H188 -2.19 12.73 17.54; H189 -1.62 11.19 18.18; C190 -2.96 8.62 17.68; C191 -1.59 8.48 18.34; N192 -0.45 8.35 17.43; C193 -0.38 7.04 16.77; C194 0.11 5.92 17.68; H195 -3.72 8.73 18.45; H196 -3.22 7.73 17.09; H197 -3.00 9.49 17.02; H198 -1.62 7.61 19.01; H199 -1.42 9.34 18.98; H200 -1.37 6.79 16.37; H201 0.28 7.13 15.91; H202 -0.46 5.87 18.62; H203 -0.01 4.95 17.19; H204 1.17 6.06 17.92; C205 0.02 8.54 21.44; C206 1.03 8.48 20.29; N207 1.13 9.71 19.49; C208 1.34 10.90 20.31; C209 2.62 10.89 21.13; H210 -0.12 7.54 21.85; H211 -0.96 8.90 21.11; H212 0.36 9.19 22.26; H213 0.76 7.66 19.62; H214 2.01 8.22 20.71; H215 1.35 11.76 19.65; H216 0.48 11.03 20.99; H217 2.71 11.82 21.70; H218 2.66 10.07 21.85; H219 3.50 10.81 20.48", "the path's end": "Si86 1.47 9.81 13.19; N134 1.67 9.10 14.77; H137 3.36 8.17 15.94; H140 1.66 8.09 14.61; Ta160 1.48 9.37 16.99; C161 5.29 9.48 17.55; C162 4.52 8.15 17.59; C163 5.28 7.07 16.83; C164 4.40 7.70 19.04; N165 3.20 8.32 16.93; H166 5.38 9.83 16.52; H167 6.29 9.38 17.97; H168 4.75 10.24 18.12; H169 6.30 6.96 17.23; H170 5.36 7.32 15.77; H171 4.77 6.11 16.92; H172 3.78 6.80 19.11; H173 3.97 8.48 19.66; H174 5.39 7.47 19.43; C175 3.22 12.85 17.58; C176 2.51 11.97 16.56; N177 1.26 11.34 16.98; C178 0.25 12.30 17.43; C179 -1.18 11.80 17.30; H180 3.63 12.29 18.42; H181 2.56 13.62 17.98; H182 4.05 13.37 17.08; H183 3.18 11.16 16.24; H184 2.31 12.56 15.66; H185 0.37 13.20 16.82; H186 0.43 12.60 18.47; H187 -1.38 11.37 16.31; H188 -1.88 12.62 17.46; H189 -1.40 11.03 18.05; C190 -2.61 8.52 17.69; C191 -1.19 8.40 18.21; N192 -0.14 8.23 17.20; C193 -0.18 6.90 16.60; C194 0.31 5.78 17.52; H195 -3.29 8.67 18.54; H196 -2.94 7.62 17.17; H197 -2.72 9.38 17.02; H198 -1.16 7.56 18.93; H199 -0.94 9.29 18.79; H200 -1.20 6.68 16.26; H201 0.43 6.92 15.70; H202 -0.19 5.80 18.49; H203 0.09 4.80 17.09; H204 1.39 5.86 17.69; C205 0.37 8.52 21.11; C206 1.34 8.34 19.94; N207 1.54 9.50 19.06; C208 1.78 10.69 19.87; C209 3.02 10.67 20.77; H210 0.16 7.54 21.55; H211 -0.59 8.96 20.82; H212 0.79 9.14 21.91; H213 1.01 7.50 19.32; H214 2.29 8.01 20.38; H215 1.88 11.54 19.21; H216 0.90 10.89 20.51; H217 3.06 11.59 21.35; H218 3.00 9.84 21.49; H219 3.93 10.59 20.19"}, "run_times": ["search for the step's paths with the learned potential PET-MAD and D3(BJ) (219 atoms): 17,484 s on 16 vCPUs (AMD EPYC).", "first guesses at the step's saddles with the learned potential PET-MAD and D3(BJ) (219 atoms): 1,653 s on 16 vCPUs (AMD EPYC).", "searches for saddles and their ends with a learned potential, and not DFT, 3 runs (219 atoms): 44 to 408 s each on one shared H100.", "relaxations with a learned potential, and not DFT, 2 runs (219 atoms): 43 to 132 s each on one shared H100.", "checks of the proposed structures with the learned potential PET-MAD and D3(BJ), 2 runs (219 atoms): 49 to 378 s each on 8 vCPUs (AMD EPYC).", "search for the lowest product with the learned potential PET-MAD and D3(BJ) (219 atoms): 1,357 s on 16 vCPUs (Intel Xeon).", "single points of a molecule or a capped cluster in HSE06-D3(BJ), ωB97M-V, r²SCAN+rVV10, in a triple-zeta basis, in PySCF (7 atoms): 20 s on 8 vCPUs (Intel Xeon).", "single points of a molecule or a capped cluster in HSE06-D3(BJ), ωB97M-V, r²SCAN+rVV10, in a triple-zeta basis, in PySCF (60 atoms): 1,024 s on 32 vCPUs (AMD EPYC).", "single points of a molecule or a capped cluster in HSE06-D3(BJ), ωB97M-V, r²SCAN+rVV10, in a triple-zeta basis, in PySCF, in which at least one calculation stopped for want of memory, 3 runs (67 atoms): 475 to 577 s each on 32 vCPUs (AMD EPYC, Intel Xeon).", "single points of a molecule or a capped cluster in HSE06-D3(BJ), ωB97M-V, r²SCAN+rVV10, in a triple-zeta basis, in PySCF, 3 runs (67 atoms): 832 to 1,006 s each on 60 vCPUs (AMD EPYC, Intel Xeon)."]}